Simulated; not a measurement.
{"formula": "Rb2YPuTe4", "space_group": "P2/m", "property": "effective masses", "method": {"name": "r²SCAN+rVV10 without spin–orbit coupling or phonons, as the bare bands' conductivity masses, averaged over each edge's carriers at 300 K", "program": "The DFT code and BoltzTraP2 26.3.1", "known_error": "We have no test on magnets or on bands as narrow as its electrons', whose masses depend strongly on the functional, and whose real carriers often hop as small polarons."}, "notes": ["A carrier's mass is the harmonic mean over directions.", "The distance to the next band is the least at one k-point, among the states within 0.1 eV of the edge.", "The moments are held in their order, which a real crystal may have lost at 300 K. Another order, even of nearly the same energy, can halve or double a heavy mass.", "Values are capped at 50 mₑ. A heavier mass is only rough, and the interpolation's noise can make it far too light.", "In reality an actinide's 5f bands are much changed by spin–orbit coupling and by correlation, which are left out, so the figures for any edge that is made of them are only a rough guide.", "The remaining notes are on the crystal's structure and ground state.", "A partly filled 5f shell has several states in r²SCAN, and a calculation can end in one that is up to 0.1 eV per atom above the lowest, with another gap and another ranking of the magnetic orders.", "With moments on an open 5f shell, the gap in r²SCAN+rVV10 was typically one to two thirds of HSE06's in our tests, both without spin–orbit coupling, which may narrow them.", "r²SCAN+rVV10 can choose the wrong magnetic order, or give one to a crystal that really has none."], "caution": "Some of these results are doubtful; see the notes after them.", "values": {"electron_mass_mₑ": 25, "electron_masses_by_direction_mₑ": {"at 17° from the normal to the bc plane": 18, "along b": 23, "at 17° from c": "over 50"}, "electron_density_of_states_mass_mₑ": 13, "effective_density_of_conduction_states_at_300_K_per_cm3": 1.1e+21, "distance_to_the_next_conduction_band_of_its_spin_eV": 0.03, "hole_mass_mₑ": 0.7, "hole_masses_by_direction_mₑ": {"along b": 0.32, "at 6° from a": 1.0, "at 6° from the normal to the ab plane": 4.6}, "hole_density_of_states_mass_mₑ": 0.93, "effective_density_of_valence_states_at_300_K_per_cm3": 2.2e+19, "distance_to_the_next_valence_band_of_its_spin_eV": 0.08}, "structure": {"cell": {"a": 7.855, "b": 4.571, "c": 8.804, "beta": 107.46}, "sites": [["Rb", "1a", 0, 0, 0], ["Rb", "1e", 0.5, 0.5, 0], ["Y", "1f", 0, 0.5, 0.5], ["Pu", "1g", 0.5, 0, 0.5], ["Te", "2m", 0.2299, 0, 0.7024], ["Te", "2n", 0.2611, 0.5, 0.2965]], "relaxed_in": "r²SCAN+rVV10", "starting_structure": "a calculated one from the Alexandria database"}, "ground_state": {"method": "r²SCAN+rVV10", "program": "dft", "energy_above_hull_meV_per_atom": 0, "magnetic_order": "antiferromagnetic"}, "notes_on_the_results": {"notes": ["Electrons: 17.5 mₑ at 17° from the normal to the bc plane, 23.1 along b and 53 at 17° from c, with a harmonic mean of 25.2. Their density-of-states mass, with all bands and valleys, is 12.7 mₑ. At the edge's own wavevector, the next band of its spin lies 0.10 eV higher. Among the states within 0.1 eV of the edge, that vertical distance falls to about 0.03 eV.", "HSE06 puts a band edge in another valley, so the masses may differ from these.", "The gap of these bands, 0.81 eV, is well under HSE06's, 1.96, so their edges may be other states than the real ones, or have other shapes.", "The magnetic cell is twice as large as the crystal's primitive cell. That folds the bands, so the next band can be the same one, brought from another wavevector.", "The remaining notes are on the crystal's structure and ground state.", "The ground state's moments on plutonium are the spins alone, without the orbital moments that spin–orbit coupling brings. The real moments on plutonium, and their order, may be quite different, or they may vanish."]}, "run_times": {"this_property": ["r²SCAN+rVV10 single point with band energies, 6 runs (16 atoms, 64 k-points, spin-polarised): from 2.8 min (bands at 32 k-points) to 9.2 min (bands at 254 k-points) on 16 vCPUs (Intel Xeon), summing to 38 min.", "BoltzTraP2, band interpolation and Boltzmann transport (16 atoms, 12 bands, 684 irreducible k-points): 23 s on 4 vCPUs (Intel Xeon).", "Together these used 10 vCPU-hours."]}}